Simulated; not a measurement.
{"formula": "La2GeI2", "space_group": "R-3m", "property": "quasiparticle band gap", "method": {"name": "G₀W₀ from r²SCAN, without phonons or spin–orbit coupling, but for the values that name the coupling", "program": "dft", "known_error": "In our tests on 16 semiconductors with heavy atoms, none an oxide, G₀W₀ from r²SCAN missed the measured band gap by 0.2 eV on average without spin–orbit coupling, and by 0.13 with it."}, "notes": ["For the gap with spin–orbit coupling, each band edge is moved as the coupling moves it in r²SCAN.", "Excitons absorb light below this gap: in our calculations on halides by 0.1 eV in a network with a narrow gap, as in PbI₂, and by 0.5 to 2.3 eV where the gap is wide or the complexes are separate, as in NaCl, LiF and Cs₂TiBr₆.", "The DFT code gives the quasiparticle levels, and our own scripts extrapolate them in plane waves and k-points and interpolate them onto a denser mesh of k-points.", "Coordinates of k are in the reciprocal axes of the conventional cell."], "values": {"band_gap_eV": 0.73, "gap_type": "indirect, but nearly direct", "valence_top_at": "Γ", "conduction_bottom_at": "zone-boundary point k = (0.5, 0, 0.5)", "least_direct_gap_eV": 0.78, "least_direct_gap_at": "zone-boundary point k = (0.5, 0, 0.5)", "numerical_error_eV": 0.07, "quasiparticle_weight_at_valence_top": 0.7, "quasiparticle_weight_at_conduction_bottom": 0.7, "gap_between_the_same_states_in_r²SCAN_eV": 0.62, "gap_between_the_same_states_with_bare_exchange_eV": 4.1, "band_gap_with_spin_orbit_eV": 0.65, "gap_type_with_spin_orbit": "indirect", "least_direct_gap_with_spin_orbit_eV": 0.76}, "structure": {"cell": {"a": 4.47, "c": 32.493}, "sites": [["La", "6c", 0, 0, 0.3851], ["Ge", "3a", 0, 0, 0], ["I", "6c", 0, 0, 0.2183]], "relaxed_in": "r²SCAN+rVV10", "starting_structure": "a measured one from the Crystallography Open Database"}, "ground_state": {"method": "r²SCAN+rVV10", "program": "dft", "energy_above_hull_meV_per_atom": 0, "band_gap_eV": 0.59, "band_gap_with_spin_orbit_eV": 0.51, "magnetic_order": "none"}, "notes_on_the_results": {"notes": ["G₀W₀ starts from r²SCAN without rVV10, whose gap on this structure is 0.61 eV.", "Other k-points, in another valley or along a flat band, lie so near an edge in energy that whether the gap is direct is too close to tell. Taken at face value, the valence band is 0.04 eV lower at the zone-boundary point k = (0, 0, 1.5) than at Γ, and the conduction band is 0.03 eV higher at the zone-boundary point k = (0, 0.5, 1) than at the zone-boundary point k = (0.5, 0, 0.5).", "In r²SCAN+rVV10 the valence-band top lies elsewhere, at the zone-boundary point k = (0.5, 0, 0.5). G₀W₀ puts the band there 0.05 eV below its own top.", "On 64 k-points, with the screening and the empty bands cut off at 100 eV, G₀W₀'s gap is an unconverged 0.59 eV. Extrapolating the mesh, from 32 and 64 points, changes that by +0.04 eV. Extrapolating the basis, by runs with harder PAW files and cutoffs of up to 260 eV on a coarser mesh, and by a remainder that is fitted to higher cutoffs in small cells, changes it by +0.09 eV. The numerical error is about ±0.07 eV, mostly from the basis."]}, "run_times": {"this_property": ["G₀W₀@r²SCAN quasiparticle energies with their ground state, 5 runs (5 atoms): from 7 s (4 k-points, 461 bands, 100 eV screening cutoff) to 60 s (4 k-points, 1,819 bands, 260 eV screening cutoff) on 4 vCPUs (AMD EPYC), summing to 2.1 min.", "G₀W₀@r²SCAN quasiparticle energies with their ground state (5 atoms, 64 k-points, 461 bands, 100 eV screening cutoff): 16 s on 16 vCPUs (AMD EPYC).", "r²SCAN+rVV10 single point with band energies (5 atoms, 121 k-points, bands at 10 k-points): 7 s on 4 vCPUs (AMD EPYC).", "r²SCAN single point, 2 runs (5 atoms): 6 s (50 k-points) and 8 s (338 k-points) on 4 vCPUs (AMD EPYC).", "r²SCAN single point with band energies, 2 runs (5 atoms, 121 k-points): 9 s (bands at 95 k-points) and 9 s (bands at 34 k-points) on 4 vCPUs (AMD EPYC).", "r²SCAN+SOC single point with band energies (5 atoms, 100 k-points, with a search for the band edges over many further k-points): 6 s on 16 vCPUs (AMD EPYC).", "Together these used 17 vCPU-minutes."]}}